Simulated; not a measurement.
{"formula": "CsRbNiI4", "space_group": "P2_1/m", "property": "magnetic ground state among collinear orders", "method": {"name": "r²SCAN+U+rVV10 (U = 2.4 eV on Ni)", "program": "dft", "known_error": "On oxides and halides with a U in our tests, it told rightly whether a magnet has a net moment or is an antiferromagnet in 158 of 184, missed measured ordered moments by 0.3 μB on average, and gave an order to 10 of 11 that really have none. Its competing phases and elements may have used any of our builds. Put on one zero, their energies agreed within 0.13 meV per atom in nine of ten, but about one magnetic run in fifty ended in another state."}, "notes": ["The moments are spins alone, and a site's is that within a sphere whose radius is about 0.4 of its atom's shortest bond.", "A label such as I1 counts that element's sites, in the structure's order.", "The values with spin–orbit coupling rest on a further run, with no atom moved and the spins started along c. All the others leave it out.", "In our tests on five chlorides and bromides, the gap in r²SCAN with a U was up to 1.5 eV too narrow.", "With spin–orbit coupling a gap in r²SCAN+U+rVV10 is usually too narrow, so it needn't be nearer the real one than the gap without."], "caution": "Some of these results are doubtful; see the notes after them.", "values": {"magnetic_order": "antiferromagnetic", "kind_of_order_is_decided_in_this_method": true, "net_moment_μB_per_formula_unit": 0.0, "site_moments_μB": {"Ni": [1.58, -1.58], "I1": [0.03, -0.03], "I2": [0.04, -0.04], "I3": [0.05, -0.05]}, "with_spin_orbit": {"sizes_of_spin_moments_μB": {"Ni": 1.57}}, "without_it_on_the_same_k_points": {"sizes_of_spin_moments_μB": {"Ni": 1.58}}, "list_of_orders": [{"order": "the ground state's order (spins opposed in half of the Ni–Ni pairs at 6.35 Å and 1/4 at 7.26 Å)", "energy_meV_per_magnetic_atom": -6.7}, {"order": "spins opposed in half of the Ni–Ni pairs at 6.35 Å and 3/4 at 7.26 Å", "energy_meV_per_magnetic_atom": -6.7}, {"order": "spins opposed in none of the Ni–Ni pairs at 6.35 Å and half at 7.26 Å", "energy_meV_per_magnetic_atom": -0.3}, {"order": "spins opposed in all of the Ni–Ni pairs at 6.35 Å and all at 7.26 Å", "energy_meV_per_magnetic_atom": -0.2}, {"order": "parallel spins", "energy_meV_per_magnetic_atom": 0}]}, "structure": {"cell": {"a": 7.264, "b": 7.996, "c": 10.653, "beta": 106.1}, "sites": [["Cs", "2e", 0.2088, 0.25, 0.4159], ["Rb", "2e", 0.6574, 0.25, 0.9593], ["Ni", "2e", 0.0961, 0.25, 0.7954], ["I", "2e", 0.184, 0.25, 0.0494], ["I", "2e", 0.7565, 0.25, 0.6358], ["I", "4f", 0.2734, -0.005, 0.7355]], "relaxed_in": "r²SCAN+U+rVV10 (U = 2.4 eV on Ni)", "starting_structure": "a calculated one from the Alexandria database"}, "ground_state": {"method": "r²SCAN+U+rVV10", "program": "dft", "energy_above_hull_meV_per_atom": 18}, "notes_on_the_results": {"notes": ["By their coarse meshes of k-points, the list's energies can be several meV off.", "Spins are opposed in half of the Ni–Ni pairs at 6.35 Å and in 1/4 at 7.26 Å. The spins form alternating (011) layers, 6.3 Å apart. With its spins parallel, the net moment is 2.00 μB per formula unit, which counts the spin outside the spheres too.", "This is the lowest state found from 11 collinear starts. The list's distances and energies, per Ni, are from rougher runs with fewer k-points, on the structure relaxed from parallel spins. With the two compared states relaxed and with the full k-points, this state lies 6.9 meV per Ni below parallel spins. The list leaves out further states, from −0.2 up.", "The electrons with a U may settle in several states, and this is the lowest that a search found in this cell.", "The ground state's band edges weren't searched for again with spin–orbit coupling, so its gap with that may be too wide."]}}